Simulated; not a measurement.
{"formula": "Fr2KDyCl6", "space_group": "Fm-3m", "property": "refractive index and optical absorption", "method": {"name": "r²SCAN+rVV10 by independent particles, moved to HSE06's gap, without excitons, local fields, phonons or spin–orbit coupling", "program": "our DFT code", "known_error": "We have no test with 4f electrons held in the core, and in our tests on 54 other crystals with direct gaps over 1.2 eV, it missed the refractive index measured below the gap by 3% on average."}, "notes": ["The 4f electrons of Dy are held in the core, so every transition from or to them is missing, and the real crystal can absorb light below these onsets.", "The onsets rest on HSE06's gap, which is too narrow in such halides, and leave out excitons, which lower a real edge and so take back part of that error. In our tests on five, that gap lay from 1.5 eV under the measured edge of absorption to 0.3 above it.", "The remaining notes are on the crystal's structure and ground state.", "Nearly all the compounds of Fr from which the hull is built are copies of like elements' compounds, so a missing competing phase is likelier than usual.", "Dy is calculated as trivalent, with its 4f electrons held in the core, so their moment and levels are left out. Its PAW file is pslibrary's, regenerated with an added f projector that was set by agreement with VASP.", "The gap in r²SCAN+rVV10 is usually too narrow, but the 4f levels that are left out, above all Pr's and Tb's, can really lie inside a wide gap, and make the real one narrower still.", "The ground state's values with spin–orbit coupling are our DFT code's without it, plus the changes that VASP finds in r²SCAN, since our DFT code can't add it with our PAW files that hold 4f electrons in the core."], "values": {"refractive_index_at_long_wavelengths": 1.66, "electronic_permittivity": 2.77, "refractive_index_at_589_nm": 1.69, "abbe_number": 44, "onset_of_direct_absorption_at_1_per_μm_eV": 6.58, "onset_above_band_gap_eV": 0.19, "onset_of_direct_absorption_at_10_per_μm_eV": 6.8, "direct_absorption_at_589_nm_per_μm": 0, "efficiency_of_an_ideal_solar_cell_0.5_μm_thick_by_direct_absorption_percent": 0.0}, "structure": {"cell": {"a": 11.101}, "sites": [["Fr", "8c", 0.25, 0.25, 0.25], ["K", "4a", 0, 0, 0], ["Dy", "4b", 0.5, 0.5, 0.5], ["Cl", "24e", 0.2646, 0, 0]], "relaxed_in": "r²SCAN+rVV10", "starting_structure": "a guess, made by putting other elements into another crystal's structure, with its cell estimated from like compounds, by learned potentials and a fit to DFT's volumes"}, "ground_state": {"method": "r²SCAN+rVV10", "program": "our DFT code", "energy_above_hull_meV_per_atom": 0, "magnetic_order_without_4f_moments": "none"}, "notes_on_the_results": {"notes": ["Every transition is moved up by 0.70 eV, which makes the least direct gap 6.39 eV, as in HSE06. That is also its band gap.", "The transition across r²SCAN+rVV10's least direct gap, at Γ, is forbidden or nearly so: its Kane energy 2|p|²/m is under 0.01 eV. The first transition at that point whose mean Kane energy is 1 eV or more lies 0.17 eV higher.", "Up to 13 eV, the mean ε₂, smoothed by 0.1 eV, has 5 peaks, of which the lowest in energy and the most prominent are 4.5 at 7.2 eV, 3.3 at 9.1 eV, 4.5 at 9.7 eV and 4.3 at 10.5 eV."]}, "run_times": {"this_property": ["Our DFT code, HSE06 single point with band energies (10 atoms, 16 k-points, bands at 2 k-points): 97 s on 16 vCPUs (Intel Xeon).", "Our DFT code, r²SCAN+rVV10 single point with independent-particle optics, 2 runs (10 atoms, 4×4×4 k-mesh): 38 s (1 k-point for the optics, 41 empty bands) and 4.5 min (69 empty bands, k·p interpolation between the k-points) on 4 vCPUs (Intel Xeon).", "Together these used 47 vCPU-minutes."]}}